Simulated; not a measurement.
{"formula": "Sc3PdN", "space_group": "Pm-3m", "property": "magnetic ground state among collinear orders", "method": {"name": "r²SCAN", "program": "dft", "known_error": "On metals with no moment on V to Ni or in an f shell in our tests, it told rightly whether a magnet has a net moment or is an antiferromagnet in 4 of 7, gave moments to 7 of 18 that have no magnetic order, and made weak magnets' moments several times too large. Its competing phases and elements may have used any of our builds. Put on one zero, their energies agreed within 0.13 meV per atom in nine of ten, but about one magnetic run in fifty ended in another state."}, "notes": ["The moments are spins alone, and a site's is that within a sphere whose radius is about 0.4 of its atom's shortest bond.", "The polarisation is averaged over about 0.1 eV."], "caution": "Some of these results are doubtful; see the notes after them.", "structure": {"cell": {"a": 4.373}, "sites": [["Sc", "3c", 0, 0.5, 0.5], ["Pd", "1a", 0, 0, 0], ["N", "1b", 0.5, 0.5, 0.5]], "relaxed_in": "r²SCAN", "starting_structure": "a calculated one from the Alexandria database"}, "values": {"magnetic_order": "ferromagnetic", "kind_of_order_is_decided_in_this_method": true, "net_moment_μB_per_formula_unit": 1.31, "magnetisation_T": 0.18, "site_moments_μB": {"Sc": 0.15, "Pd": 0.05}, "spin_polarisation_at_fermi_level_percent": 23, "list_of_orders": [{"order": "parallel spins", "energy_meV_per_magnetic_atom": 0}, {"order": "no moments", "energy_meV_per_magnetic_atom": 19.5}]}, "ground_state": {"method": "r²SCAN", "program": "dft", "energy_above_hull_meV_per_atom": 86}, "notes_on_the_results": {"notes": ["By their coarse meshes of k-points, the list's energies can be several meV off.", "The pairs that N bridges at over 140° are Sc–N–Sc at 4.37 Å (180°). DFT often gives a metal weak moments that the real one lacks, so this one's may not be real.", "This is the lowest state found from seven collinear starts. The list's distances and energies, per Sc, are from rougher runs with fewer k-points, on the structure relaxed from parallel spins. With the full k-points, and relaxed only where that promised a gain, the best other state lies 19.0 meV per Sc higher."]}}